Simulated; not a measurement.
{"formula": "UH2I2Cl2", "space_group": "C2/m", "property": "orbital make-up of the electronic states", "method": {"name": "r²SCAN+rVV10, with Löwdin's projections of the states", "program": "our DFT code", "known_error": "In our tests on 61 crystals, our DFT code and VASP agreed within 0.05 eV on a centre and 1 point on a share nine times in ten, but another choice of orbitals often changes a share by 10 to 60% of itself, and typically moves a centre by 0.1 eV, or by 0.3 for an early metal's d and 0.7 for a metal's p."}, "notes": ["Our DFT code projects the states on free atoms' orbitals, made orthogonal by Löwdin's method, and our own script averages over energy, so counts and shares are approximate.", "A shell's centre is the mean energy of the middle 80% of its filled states, over all its element's atoms, and its marks are the means around their 10% and 90% points. Its count includes its share of the bonds, so a formally empty shell has one too.", "Energies are from the valence-band top, and states are counted down to −12 eV, or −17 for U 6d, I 5p and Cl 3p. A shell may have gaps between its marks, so its centre is a mean and needn't be a level. Weight in a distant band can pull a mark far out, and the centre too.", "In reality the 5f states of U are much changed by spin–orbit coupling and by correlation, which are left out, so their figures are only a rough guide.", "The shares of the highest filled and the lowest empty state are means over any states that are degenerate with them. Those within 0.3 eV can differ, since a flatter band nearby can outweigh that state.", "The rest of the states lies in shells that aren't named, such as most elements' outer s, or in no orbital, as between the atoms. Most metals' empty p shells aren't projected on, so their neighbours' counts and shares take in part of that weight.", "The d shell of U is wide enough to take in part of the neighbours' states, so its weight in the filled states can be too high.", "These states are calculated without spin–orbit coupling, which would split I 5p.", "The remaining notes are on the crystal's structure and ground state.", "A partly filled 5f shell has several states in r²SCAN, and a calculation can end in one that is up to 0.1 eV per atom above the lowest, with another gap and another ranking of the magnetic orders.", "The ground state's moments on uranium are the spins alone, without the orbital moments that spin–orbit coupling brings. The real moments on uranium, and their order, may be quite different, or they may vanish.", "r²SCAN puts the filled 5f levels of uranium too high and the empty ones too low, so the real gap may be much wider than r²SCAN's, as it was by 1.5 to 2 eV in our tests of three dioxides.", "With spin–orbit coupling a gap in r²SCAN+rVV10 is usually too narrow, so it needn't be nearer the real one than the gap without.", "r²SCAN+rVV10 can choose the wrong magnetic order, or give one to a crystal that really has none."], "caution": "The crystal's structure or ground state is in some doubt; see the notes after the results.", "structure": {"cell": {"a": 13.767, "b": 4.43, "c": 9.542, "beta": 133.3}, "sites": [["U", "2a", 0, 0, 0], ["H", "4i", 0.0356, 0, 0.524], ["I", "4i", 0.4282, 0, 0.1418], ["Cl", "4i", 0.2356, 0, 0.3202]], "relaxed_in": "r²SCAN+rVV10", "starting_structure": "a calculated one from the Alexandria database"}, "values": {"filled_shells": {"U 6d": {"electrons_per_atom": 2.2, "centre_eV": null, "lower_mark_eV": null, "upper_mark_eV": -2.4}, "U 5f": {"electrons_per_atom": 2.9, "centre_eV": -0.86, "lower_mark_eV": -2.7, "upper_mark_eV": -0.1}, "H 1s": {"electrons_per_atom": 1.0, "centre_eV": -5.04, "lower_mark_eV": -5.1, "upper_mark_eV": -4.3}, "I 5p": {"electrons_per_atom": 5.1, "centre_eV": -2.25, "lower_mark_eV": -3.4, "upper_mark_eV": -1.4}, "Cl 3p": {"electrons_per_atom": 5.2, "centre_eV": -3.05, "lower_mark_eV": -4.2, "upper_mark_eV": -2.2}}, "shares_within_0.3_eV_of_the_valence_band_top_percent": {"U 5f": 89, "I 5p": 9, "U 6d": 1, "the rest": 1}, "shares_within_0.3_eV_of_the_conduction_band_bottom_percent": {"U 5f": 84, "Cl 3p": 11, "I 5p": 3, "the rest": 2}, "shares_of_the_highest_filled_state_percent": {"U 5f": 86, "I 5p": 13}, "shares_of_the_lowest_empty_state_percent": {"U 5f": 80, "Cl 3p": 16, "I 5p": 1, "the rest": 3}, "other_spins_edge_below_the_valence_band_top_eV": 1.16, "other_spins_edge_above_the_conduction_band_bottom_eV": 0.73, "top_and_bottom_have_opposite_spins": false}, "ground_state": {"method": "r²SCAN+rVV10", "program": "our DFT code", "energy_above_hull_meV_per_atom": 40, "magnetic_order": "ferromagnetic", "kind_of_order_is_decided_in_this_method": false}, "notes_on_the_results": {"notes": ["Part of U 6d lies far down, among the s bands, which pull its lower mark down to −13.9 eV, and can pull its centre too, which comes out at −4.52 eV, so neither is given as a value.", "The remaining notes are on the crystal's structure and ground state.", "The magnetic order is undecided, since the lowest states are too close to rank with confidence."]}, "run_times": {"this_property": ["Our DFT code, r²SCAN+rVV10 single point with density of states (7 atoms, 6×6×6 k-mesh, 14×14×14 k-mesh for the density of states, spin-polarised): 4.9 min on 16 vCPUs (Intel Xeon)."]}}